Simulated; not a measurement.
{"formula": "CaAl2Se4", "space_group": "Cccm", "property": "dielectric response", "method": {"name": "r²SCAN perturbation theory for the field, and r²SCAN+rVV10 finite displacements for the vibrations, at 0 K", "program": "dft", "known_error": "In our tests against measurements, in r²SCAN, electronic permittivities of main-group and closed-shell compounds were typically 4% too high (65 crystals), and static ones under 20 were 4% off (85, mostly measured at room temperature)."}, "notes": ["The indices and the reflectance, at normal incidence, hold well below the gap and above the vibrations, and the polarisability is by Clausius and Mossotti's relation. A single permittivity is a mean over directions, and the single index and the reflectance follow from the mean electronic permittivity. The principal indices are listed lowest first, and the birefringence is their spread.", "Tensors have x along a and y in the plane of a and b, and a Born tensor is that of the atom at its site's listed position, with a row for each direction of the field. An element's sites are numbered in the structure's order.", "The listed frequencies are harmonic, at Γ and transverse, with each degenerate set given once. Stability away from Γ wasn't calculated.", "The remaining notes are on the crystal's structure and ground state.", "The gap in r²SCAN+rVV10 is typically 20 to 30% too narrow, by our tests."], "caution": "The crystal's structure or ground state is in some doubt; see the notes after the results.", "values": {"static_permittivity": 10.5, "electronic_permittivity": 5.38, "ionic_permittivity": 5.15, "refractive_index": 2.32, "principal_refractive_indices": [2.264, 2.267, 2.423], "birefringence": 0.159, "reflectance_below_the_gap": 0.158, "electronic_polarisability_Å3_per_formula_unit": 24.7, "static_permittivity_tensor": [[11.4, 0, 0], [0, 10.7, 0], [0, 0, 9.47]], "electronic_permittivity_tensor": [[5.87, 0, 0], [0, 5.14, 0], [0, 0, 5.13]], "born_charges_e": [{"site": "Ca", "mean": 2.63, "tensor": [[2.0, 0, 0], [0, 2.93, 0], [0, 0, 2.95]]}, {"site": "Al", "mean": 2.48, "tensor": [[3.26, -0.25, 0], [0.02, 2.1, 0], [0, 0, 2.07]]}, {"site": "Se1", "mean": -1.89, "tensor": [[-2.14, -0.34, 0], [-0.35, -1.55, 0], [0, 0, -1.98]]}, {"site": "Se2", "mean": -1.9, "tensor": [[-2.12, 0.21, 0], [0.21, -2.02, 0], [0, 0, -1.57]]}], "infrared_active_frequencies_cm-1": [47, 67, 98, 118, 120, 136, 138, 157, 179, 189, 324, 325, 364, 374, 375], "permittivity_that_each_adds": [0.2, 0.0, 0.63, 0.58, 0.16, 0.18, 0.91, 0.99, 0.0, 0.05, 0.13, 0.6, 0.29, 0.19, 0.24], "other_optical_frequencies_cm-1": [69, 72, 82, 91, 98, 106, 115, 122, 123, 123, 126, 138, 173, 178, 180, 218, 221, 298, 299, 302, 304, 396, 427, 439], "highest_polar_longitudinal_frequency_cm-1": 418}, "structure": {"cell": {"a": 6.209, "b": 10.594, "c": 10.605}, "sites": [["Ca", "4a", 0, 0, 0.25], ["Al", "8l", 0.0013, 0.2613, 0], ["Se", "8k", 0.25, 0.25, 0.1724], ["Se", "8l", 0.2327, 0.9215, 0]], "relaxed_in": "r²SCAN+rVV10", "starting_structure": "a calculated one from the Materials Project"}, "ground_state": {"method": "r²SCAN+rVV10", "program": "dft", "energy_above_hull_meV_per_atom": 6, "magnetic_order": "none"}, "notes_on_the_results": {"notes": ["Of the 5.15 that the ions add to the mean permittivity, 0.99 comes from the vibration at 157 cm⁻¹ (kinetic energy 63% Ca and 37% Se), 0.91 from that at 138 cm⁻¹ (62% Se and 36% Ca) and 0.63 from that at 98 cm⁻¹ (72% Ca and 24% Se). The lowest vibration that adds 0.1 or more is at 47 cm⁻¹ (85% Se and 14% Al), and adds 0.20. The polar vibrations' mean frequency, weighted by what each adds and taken over inverse squares, is 126 cm⁻¹.", "The lowest optical vibration's kinetic energy is 85% Se and 14% Al, and the highest one's 90% Al.", "The structure's symmetry forbids piezoelectricity.", "The remaining notes are on the crystal's structure and ground state.", "The crystal lies 6 meV per atom above another structure of this formula, one from OQMD in space group Fddd."]}, "run_times": {"this_property": ["r²SCAN+rVV10 finite-difference Γ-point phonons with their ground state (14 atoms, 32 k-points): 2.2 min on 4 vCPUs (Intel Xeon 6975P-C).", "r²SCAN DFPT permittivity and Born charges with their ground state (14 atoms, 32 k-points, further k-points of its own for the field's response): 71 s on 4 vCPUs (Intel Xeon Platinum 8259CL).", "Together these used 14 vCPU-minutes."]}}